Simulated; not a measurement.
{"formula": "Ag2RuO2F4", "space_group": "C2/m", "property": "effective masses", "method": {"name": "r²SCAN+rVV10 without spin–orbit coupling or phonons, as the bare bands' conductivity masses, averaged over each edge's carriers at 300 K", "program": "The DFT code and BoltzTraP2 26.3.1"}, "notes": ["A carrier's mass is the harmonic mean over directions.", "The distance to the next band is the least at one k-point, among the states within 0.1 eV of the edge.", "Coordinates of k are in the reciprocal axes of the conventional cell.", "The remaining notes are on the crystal's structure and ground state.", "r²SCAN+rVV10 puts Cu's and Ag's filled d levels too high, so such a compound's gap is typically 1 to 2 eV too narrow, and can close."], "caution": "Some of these results are doubtful; see the notes after them.", "values": {"electron_mass_mₑ": 4.1, "electron_masses_by_direction_mₑ": {"at 24° from the normal to the ab plane": 2.5, "along b": 4.9, "at 3° from [10−1]": 7.6}, "electron_density_of_states_mass_mₑ": 4.4, "effective_density_of_conduction_states_at_300_K_per_cm3": 2.3e+20, "conduction_bottom_at": "Γ", "distance_to_the_next_conduction_band_eV": 0.12, "hole_mass_mₑ": 2.6, "hole_masses_by_direction_mₑ": {"at 7° from c": 1.3, "along b": 3.3, "at 7° from the normal to the bc plane": 12}, "hole_density_of_states_mass_mₑ": 8.1, "effective_density_of_valence_states_at_300_K_per_cm3": 5.8e+20, "valence_top_at": "near k = (0.34, 0.41, −0.27)", "distance_to_the_next_valence_band_eV": 0.35}, "structure": {"cell": {"a": 9.376, "b": 5.679, "c": 5.344, "beta": 120.64}, "sites": [["Ag", "4i", 0.2743, 0, 0.7592], ["Ru", "2a", 0, 0, 0], ["O", "4i", 0.1954, 0, 0.3129], ["F", "8j", 0.0737, 0.2443, 0.8294]], "relaxed_in": "r²SCAN+rVV10", "starting_structure": "a calculated one from the Alexandria database"}, "ground_state": {"method": "r²SCAN+rVV10", "program": "dft", "energy_above_hull_meV_per_atom": 48, "magnetic_order": "none"}, "notes_on_the_results": {"notes": ["The gap of these bands, 0.90 eV, is well under HSE06's with spin–orbit coupling, 1.96, but HSE06 can overstate the gaps of such compounds, so either may be the nearer."], "on_the_method": {"known_error": "We have no test on bands as narrow as its electrons', whose masses depend strongly on the functional, and whose real carriers often hop as small polarons."}}, "run_times": {"this_property": ["r²SCAN+rVV10 single point with band energies, 5 runs (9 atoms, 180 k-points): from 10 s (bands at 129 k-points) to 15 s (bands at 320 k-points) on 16 vCPUs (AMD EPYC), summing to 63 s.", "r²SCAN+rVV10 single point with band energies (9 atoms, 180 k-points, bands at 1 k-point): 13 s on 4 vCPUs (AMD EPYC).", "BoltzTraP2, band interpolation and Boltzmann transport (9 atoms, 4 bands, 649 irreducible k-points): 13 s on 4 vCPUs (AMD EPYC).", "Together these used 19 vCPU-minutes."]}}